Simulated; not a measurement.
{"formula": "Hf2Si", "space_group": "P6_3/mmc", "property": "electric field gradients and quadrupole couplings", "method": {"name": "r²SCAN", "program": "dft", "known_error": "In our tests on 74 crystals, 83 quadrupole couplings of various elements lay typically 10% from the measured ones, and within 25% four times in five, though small ones can be far off."}, "notes": ["The gradients are for atoms at rest. Vzz is the tensor's principal value of largest size. A coupling is the size of eQVzz/h, for the isotope's tabulated quadrupole moment Q (Stone, IAEA, INDC(NDS)-0833, 2021). A site's number counts its element's sites in the structure's order.", "Spin–orbit coupling is left out, which can move the gradients at and beside Hf. In our tests it moved some heavy elements' by next to nothing, and Bi's in Bi₂Se₃ by over half."], "caution": "Some of these results are doubtful; see the notes after them.", "structure": {"cell": {"a": 4.721, "c": 5.658}, "sites": [["Hf", "2a", 0, 0, 0], ["Hf", "2c", "1/3", "2/3", 0.25], ["Si", "2d", "1/3", "2/3", 0.75]], "relaxed_in": "r²SCAN", "starting_structure": "a guess, made by putting other elements into a known structure and scaling its cell"}, "values": {"sites": {"Hf1": {"Vzz_1e21_V_per_m2": 6.69, "asymmetry": 0.0, "Vzz_axis": "along c (towards a neighbouring Hf)", "isotope": "177Hf", "quadrupole_coupling_size_MHz": 545, "highest_NQR_line_MHz": 117}, "Hf2": {"Vzz_1e21_V_per_m2": 21.3, "asymmetry": 0.0, "Vzz_axis": "along c (towards a neighbouring Si)", "isotope": "177Hf", "quadrupole_coupling_size_MHz": 1735, "highest_NQR_line_MHz": 372}, "Si": {"Vzz_1e21_V_per_m2": 0.98, "asymmetry": 0.0}}}, "ground_state": {"method": "r²SCAN", "program": "dft", "energy_above_hull_meV_per_atom": 299, "magnetic_order": "none"}, "notes_on_the_results": {"notes": ["At Si, a coarser mesh of k-points may change the gradient by up to a quarter, or by 0.04 × 10²¹ V/m² where it is small.", "The remaining notes are on the crystal's structure and ground state.", "The crystal lies 299 meV per atom above another structure of this formula, one from the Materials Project in space group I4/mcm."]}, "run_times": {"this_property": ["r²SCAN single point with electric field gradients, 2 runs (6 atoms): 22 s (2,156 k-points) and 39 s (4,335 k-points) on 4 vCPUs (AMD EPYC)."]}}